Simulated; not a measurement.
{"formula": "Ag2HgSiTe3Se", "space_group": "Cm", "property": "lattice thermal conductivity", "of": {"temperature_K": 600}, "method": {"name": "the phonons' Boltzmann equation with three-phonon, four-phonon and isotope scattering, and wave-like tunnelling between branches, on forces from r²SCAN+rVV10", "program": "The DFT code, phono3py 4.13 and FourPhonon 1.3, with our own scripts for the force constants", "known_error": "In our tests near 300 K, some in PBEsol, crystals that were too anharmonic for this method or had imaginary modes came out at 0.3 to 4 times the measured value."}, "notes": ["Te and Se are ordered here on sites with like surroundings, over which a real sample may mix them at random. The conductivity is the ordered model's. Scattering by disorder is left out, so the disordered alloy's may be several times lower, above all where it mixes unlike masses.", "An element's sites are numbered in the order in which the structure lists them.", "Wavevectors q are in the reciprocal axes of the conventional cell.", "The values leave out spin–orbit coupling.", "The remaining notes are on the crystal's structure and ground state.", "r²SCAN+rVV10 puts Cu's and Ag's filled d levels too high, so such a compound's gap is typically 0.6 to 1.1 eV too narrow, and can close."], "caution": "Some of these results are doubtful; see the notes after them.", "values": {"conductivity_W_per_m_K": null}, "structure": {"cell": {"a": 8.889, "b": 8.701, "c": 7.447, "beta": 125.55}, "sites": [["Ag", "4b", 0, 0.2259, 0], ["Hg", "2a", 0.4059, 0, 0.4877], ["Si", "2a", 0.9628, 0, 0.532], ["Te", "2a", 0.3158, 0, 0.7897], ["Te", "4b", 0.3719, 0.2748, 0.27], ["Se", "2a", 0.8376, 0, 0.7218]], "relaxed_in": "r²SCAN+rVV10", "starting_structure": "a calculated one from the Open Quantum Materials Database"}, "ground_state": {"method": "r²SCAN+rVV10", "program": "dft", "energy_above_hull_meV_per_atom": 45, "magnetic_order": "none"}, "notes_on_the_results": {"notes": ["The conductivity isn't settled, since in displacements as large as thermal motion's at 600 K the cubic forces are 33.3% of the harmonic ones, and we trust force constants of the lattice at rest only up to 30%. The fitted force constants give no imaginary phonon.", "Its phonons' widths are on average 23.6% of their frequencies, counting none as over 100%, where we trust this perturbation theory only up to 8%. Without four-phonon scattering, whose calculated rates are unsure once they are so high, the mean width would be 11.5%. The solution itself came to 0.24 W/(m K), as a mean over directions. That and the figures below may be far off, and count as no values. In our tests, crystals that were too anharmonic mostly came out at 0.4 to 0.9 times their measured conductivities, but CuI at 4 times. The force constants were fitted to the forces in 178 randomly displaced supercells, with Born charges found by perturbation theory with r²SCAN.", "By direction, the solution came to 0.23 W/(m K) along a, 0.26 along b and 0.25 along c, and its principal values are 0.22, 0.25 and 0.26. The lowest lies 8° from the normal to b and c.", "The heat capacity is 1.40 MJ/(m³ K). In displacements as large as classical thermal motion's, the cubic forces are 33% of the harmonic ones. The strongest bonds set that figure, which says little of a loosely held atom. Over all the modes, most of which carry little heat, the phonons' widths are on average 23.6% of their frequencies, and would be 11.5% without four-phonon scattering. Four-phonon collisions make 55% of the scattering of those that carry the heat.", "Half of the heat is carried by phonons below 18 cm⁻¹, and nine tenths below 100, in a spectrum that reaches 424 and whose widest gap runs from 175 to 315. Half is carried by free paths of over 2.3 nm, in modes that hold 0.54% of the heat capacity. Half is carried by phonons that are faster than 1.0 km/s, and half by those that live longer than 1.9 ps. These medians follow whichever modes still carry the heat, so more scattering can raise them.", "By frequency, in steps of 50 cm⁻¹ from zero, the shares of the heat are 80, 10, 4, 0, 0, 0 and 4%, with 2% above 350. By branch, counted from the lowest at each wavevector, the first 6 carry 26, 30, 5, 9, 3 and 4%, and the other 18 together 23%.", "These are the 8 modes with the largest shares of the heat on this mesh of 1,458 wavevectors, each with its number of equivalent wavevectors, its frequency, speed and lifetime, and their joint share: branch 2 at q = (0, 0, 1/9), ×2, 10 cm⁻¹, 1.6 km/s, 17 ps, 3.3%; branch 1 at q = (1/9, 0, 0), ×2, 5 cm⁻¹, 1.4 km/s, 20 ps, 3.0%; branch 2 at q = (1/9, 0, −1/9), ×2, 7 cm⁻¹, 1.4 km/s, 17 ps, 2.5%; branch 4 at q = (1/9, 0, −1/9), ×2, 17 cm⁻¹, 2.9 km/s, 3.8 ps, 2.4%; branch 2 at q = (0, 1/9, 1/9), ×4, 11 cm⁻¹, 1.5 km/s, 9.4 ps, 2.4%; branch 2 at q = (1/9, 1/9, −1/9), ×4, 11 cm⁻¹, 1.6 km/s, 7.2 ps, 2.2%; branch 1 at q = (1/9, 1/9, 0), ×4, 7 cm⁻¹, 1.2 km/s, 11 ps, 2.0%; branch 1 at q = (0, 1/9, 0), ×2, 4 cm⁻¹, 0.99 km/s, 33 ps, 1.9%. The modes nearest Γ also stand for the longer waves that the mesh misses, so their shares, and those of the lowest frequencies, depend on the mesh. The four-phonon rates are sampled at random, so the lifetime and share of a mode that is scattered mostly that way can be far off.", "It would be 47% higher without four-phonon scattering, the same with one isotope of each element, and the same by relaxation times. Tunnelling between modes gives 74% of it, or 0.18 W/(m K), which is left out of the shares of the heat above. Our own correction for the longest sound waves, which phono3py's mesh samples poorly, gives 4% of the conductivity. In grains of 100 nm, whose walls scatter every phonon, it is 0.24 W/(m K), or 100% as much. Of the heat in those grains, tunnelling aside, half is carried below 19 cm⁻¹ and nine tenths below 104, and the lowest three branches carry 58%. With the bulk crystal's tunnelling, the conductivity within such a grain is 0.22 W/(m K) along a, 0.26 along b and 0.24 along c. Tunnelling isn't calculated again for the mean values without four-phonon scattering, with one isotope of each element and in grains, but is held at 0.18 W/(m K).", "By the fitted force constants, the lowest optical mode at Γ is 16 cm⁻¹, moving the atoms mostly along b, with 39% of its kinetic energy on Ag, 31% on Hg and 27% on Te (16% on Te2 and 11% on Te1); and the lowest mode of the waves that double the cell, at q = (0, 0, 1/2), is 14 cm⁻¹, with 66% of its kinetic energy on Ag and 33% on Te (17% on Te1 and 16% on Te2). Under 40 cm⁻¹ the fit can be off by tens of cm⁻¹, and can hide a weak instability.", "At 600 K its phonons are strongly damped. Heat then also shifts their frequencies, which is left out, and can change the value by a third or more.", "A separate calculation of its harmonic spectrum, by frozen waves, found no imaginary mode at its own wavevectors.", "The remaining notes are on the crystal's structure and ground state.", "The crystal's relaxation moved far from the starting structure."]}, "run_times": {"this_property": ["Drawing of randomly displaced supercells: 1 s on 4 vCPUs (Intel Xeon).", "r²SCAN+rVV10 single point, 160 runs: from 11 s (24 atoms, 12 k-points) to 31 s (40 atoms, 6 k-points) on 16 vCPUs (AMD EPYC), summing to 47 min.", "r²SCAN+rVV10 single point, 22 runs (24 atoms, 9 k-points): 23 to 33 s each on 4 vCPUs (AMD EPYC), summing to 10 min.", "r²SCAN DFPT permittivity and Born charges with their ground state (8 atoms, 180 k-points, further k-points of its own for the field's response): 7.1 min on 4 vCPUs (Intel Xeon 6975P-C).", "phono3py and FourPhonon, phonon Boltzmann transport with three-phonon scattering and randomly sampled four-phonon processes, after a fit of force constants to given forces (8 atoms, 1,458 three-phonon q-points): 6.1 min on 16 vCPUs (AMD EPYC).", "Together these used 15 vCPU-hours."]}}